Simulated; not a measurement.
{"formula": "Hf6NiSb2", "space_group": "P-62m", "property": "electric field gradients and quadrupole couplings", "method": {"name": "r²SCAN", "program": "our DFT code", "known_error": "In our tests on 74 crystals, 83 quadrupole couplings of various elements lay typically 10% from the measured ones, and within 25% four times in five, though small ones can be far off."}, "notes": ["The gradients are for atoms at rest. Vzz is the tensor's principal value of largest size. A coupling is the size of eQVzz/h, for the isotope's tabulated quadrupole moment Q (Stone, IAEA, INDC(NDS)-0833, 2021). A site's number counts its element's sites in the structure's order.", "Spin–orbit coupling is left out, which can move the gradients at and beside Hf and Sb. In our tests it moved some heavy elements' by next to nothing, and Bi's in Bi₂Se₃ by over half.", "The gradient at Ni is less sure than the known error says. In our repeats of gradients over 0.3 × 10²¹ V/m² that passed our other checks, our DFT code's and VASP's sizes differed by over a quarter at 17 of 48 sites of Ni and 12 of 44 of Ir, against 4% of all others."], "caution": "Some of these results are doubtful; see the notes after them.", "structure": {"cell": {"a": 7.676, "c": 3.614}, "sites": [["Hf", "3f", 0.3988, 0, 0], ["Hf", "3g", 0.7604, 0, 0.5], ["Ni", "1a", 0, 0, 0], ["Sb", "2d", "1/3", "2/3", 0.5]], "relaxed_in": "r²SCAN", "starting_structure": "a calculated one from the Materials Project"}, "values": {"sites": {"Hf1": {"Vzz_1e21_V_per_m2": 16.1, "asymmetry": 0.72, "isotope": "177Hf", "quadrupole_coupling_size_MHz": 1308, "highest_NQR_line_MHz": 265}, "Hf2": {"Vzz_1e21_V_per_m2": -8.33, "asymmetry": 0.67, "isotope": "177Hf", "quadrupole_coupling_size_MHz": 678, "highest_NQR_line_MHz": 139}, "Ni": {"Vzz_1e21_V_per_m2": 5.36, "asymmetry": 0.0, "isotope": "61Ni", "quadrupole_coupling_size_MHz": 21.0, "highest_NQR_line_MHz": 10.5}, "Sb": {"Vzz_1e21_V_per_m2": -1.2, "asymmetry": 0.0, "Vzz_axis": "along c", "isotope": "121Sb", "quadrupole_coupling_size_MHz": 15.7, "highest_NQR_line_MHz": 4.72}}}, "ground_state": {"method": "r²SCAN", "program": "our DFT code", "energy_above_hull_meV_per_atom": 0, "magnetic_order": "none"}, "notes_on_the_results": {"notes": ["By Löwdin's projections, Sb's p orbital along the axis of Vzz holds 1.21 electrons, and the two across it 1.24 each on average. These counts move charge from anions to cations, so they compare only between sites with like neighbours, and to about 0.03 electron. In our tests an imbalance of under 0.2 electron followed the gradient poorly.", "At Hf1, Hf2 and Ni, a coarser mesh of k-points may change the gradient by up to a quarter, or by 0.04 × 10²¹ V/m² where it is small."]}, "run_times": {"this_property": ["Our DFT code, r²SCAN single point with electric field gradients (9 atoms, 2,783 k-points): 35 s on 16 vCPUs (AMD EPYC).", "Our DFT code, r²SCAN single point with electric field gradients (9 atoms, 1,458 k-points): 1.8 min on 4 vCPUs (AMD EPYC).", "Our DFT code, r²SCAN single point (9 atoms, 686 k-points): 54 s on 4 vCPUs (AMD EPYC).", "Together these used 20 vCPU-minutes."]}}